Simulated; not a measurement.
{"material": "amorphous La₀.₉Mg₀.₁O₁.₄₅ on GaN", "family": "amorphous insulators on GaN and silicon carbide", "design": {"channel": "GaN", "host": "La", "guest": "Mg", "share": 0.1, "nitrogen": 0}, "what": "one periodic stack of amorphous La₀.₉Mg₀.₁O₁.₄₅ and GaN(0001), with two interfaces", "formula": "Ga120La36Mg4H18N120O67", "method": "Quenched from the melt with the learned potential PET-MAD, and partly relaxed in r²SCAN with the channel's inner planes held. The barriers use this stack's line-up, HSE06 edges for the channel, and dielectric-dependent PBE0 edges for the vibrating glass. The channel is two mirrored halves, whose backs are capped with hydrogen and face each other across a gap.", "check_against_measurements": {"summary": "Barriers for holes were compared with 18 photoemission values from three groups, mostly of simple oxides on GaN. A change of insulator within one group's values was 0.63 eV off, against 1.03 eV for predicting no change, but among the metal oxides alone it was hardly better than predicting no change. Barriers for electrons failed the same check (1.6 eV off, no better than no change), and oxynitrides, the interface's own dipole and the other properties are unchecked.", "properties": {"barrier for holes": {"bar": "missed, with an error in a change of 0.63 eV, where 0.5 was allowed and predicting no change gives 1.03", "least_change_taken_as_resolved": "0.65 eV"}}, "failed": {"barrier for electrons": "an error in a change of 1.63 eV, against a bar of 0.50 and 1.60 for predicting no change"}}, "known_limit": "Against 12 measured cases on GaN and SiC, ten of this method's conduction edges were within about 0.8 eV, as often high as low. MgO's was about 3 eV too low, and that of an oxide of Al and Ti 1.5 eV too high. So a change in the barrier for electrons between insulators was no better than predicting none.", "caveats": ["By our own rule, a cell is partly crystallised if its cations' strongest Bragg peak is over half a perfect crystal's. Glassy ones have 0.15 to 0.4 of it, and some lie between.", "The hybrid's gaps of these glasses can miss those of real films by about 2 eV either way. Silica's is 9.9 eV against a measured 8.9 (Afanas'ev and Stesmans, 2000), and MgO's barriers on GaN are 2.3 eV for holes and 0.1 for electrons, against a measured 1.2 and 2.8 (Supardan and colleagues, 2019)."], "against_photoemission": "This very pair wasn't compared. In the check's La₂O₃ on GaN, the barrier for holes is 0.97 eV below one group's measured value. This design may miss by another amount.", "quench_ps": 13.8, "partly_crystallised": false, "strongest_bragg_peak_of_the_cations": 0.348, "barriers_ev": {"electrons": 1.872, "holes": 0.137}, "r2scan_gap_at_one_k_point_ev": 2.056, "largest_force_left_ev_angstrom": 0.283, "structure_from_learned_potential": {"lattice_angstrom": [[9.567, 5.524, 0.0], [-9.567, 5.524, 0.0], [0.0, 0.0, 49.137]], "sites_fractional": [["Ga", 0.9823, 0.4798, 0.5669], ["Ga", 0.1629, 0.8219, 0.5752], ["Ga", 0.9978, 0.9996, 0.5739], ["Ga", 0.1636, 0.3298, 0.5722], ["Ga", 0.3363, 0.6607, 0.5729], ["Ga", 0.3369, 0.1578, 0.5732], ["Ga", 0.5027, 0.4956, 0.5634], ["Ga", 0.6641, 0.8279, 0.5741], ["Ga", 0.5039, 0.9954, 0.5732], ["Ga", 0.6845, 0.3301, 0.5666], ["Ga", 0.8323, 0.6586, 0.5711], ["Ga", 0.8316, 0.178, 0.5687], ["N", 0.1605, 0.6528, 0.5604], ["N", 0.3315, 0.9887, 0.56], ["N", 0.1705, 0.1642, 0.56], ["N", 0.3335, 0.4933, 0.558], ["N", 0.4991, 0.8271, 0.5591], ["N", 0.5079, 0.3285, 0.5595], ["N", 0.6686, 0.6661, 0.558], ["N", 0.8299, 0.0021, 0.5606], ["N", 0.6588, 0.1555, 0.5552], ["N", 0.8336, 0.5023, 0.5538], ["N", 0.9997, 0.8314, 0.5602], ["N", 0.0043, 0.3276, 0.5551], ["Ga", 0.1666, 0.6662, 0.5191], ["Ga", 0.3331, 0.9976, 0.5195], ["Ga", 0.1668, 0.166, 0.5194], ["Ga", 0.3309, 0.4994, 0.5176], ["Ga", 0.5004, 0.8331, 0.5191], ["Ga", 0.5, 0.3302, 0.5174], ["Ga", 0.6693, 0.6694, 0.5176], ["Ga", 0.8331, 1.0, 0.5193], ["Ga", 0.6651, 0.1637, 0.5165], ["Ga", 0.8337, 0.5015, 0.5156], ["Ga", 0.0013, 0.8339, 0.5195], ["Ga", 0.0009, 0.3323, 0.5164], ["N", 0.0, 0.5, 0.5051], ["N", 0.1667, 0.8333, 0.5051], ["N", 0.0, 0.0, 0.5051], ["N", 0.1667, 0.3333, 0.5051], ["N", 0.3333, 0.6667, 0.5051], ["N", 0.3333, 0.1667, 0.5051], ["N", 0.5, 0.5, 0.5051], ["N", 0.6667, 0.8333, 0.5051], ["N", 0.5, 0.0, 0.5051], ["N", 0.6667, 0.3333, 0.5051], ["N", 0.8333, 0.6667, 0.5051], ["N", 0.8333, 0.1667, 0.5051], ["Ga", 0.0, 0.5, 0.4653], ["Ga", 0.1667, 0.8333, 0.4653], ["Ga", 0.0, 0.0, 0.4653], ["Ga", 0.1667, 0.3333, 0.4653], ["Ga", 0.3333, 0.6667, 0.4653], ["Ga", 0.3333, 0.1667, 0.4653], ["Ga", 0.5, 0.5, 0.4653], ["Ga", 0.6667, 0.8333, 0.4653], ["Ga", 0.5, 0.0, 0.4653], ["Ga", 0.6667, 0.3333, 0.4653], ["Ga", 0.8333, 0.6667, 0.4653], ["Ga", 0.8333, 0.1667, 0.4653], ["N", 0.1667, 0.6667, 0.4523], ["N", 0.3333, 1.0, 0.4523], ["N", 0.1667, 0.1667, 0.4523], ["N", 0.3333, 0.5, 0.4523], ["N", 0.5, 0.8333, 0.4523], ["N", 0.5, 0.3333, 0.4523], ["N", 0.6667, 0.6667, 0.4523], ["N", 0.8333, 1.0, 0.4523], ["N", 0.6667, 0.1667, 0.4523], ["N", 0.8333, 0.5, 0.4523], ["N", 0.0, 0.8333, 0.4523], ["N", 1.0, 0.3333, 0.4523], ["Ga", 0.1667, 0.6667, 0.4124], ["Ga", 0.3333, 1.0, 0.4124], ["Ga", 0.1667, 0.1667, 0.4124], ["Ga", 0.3333, 0.5, 0.4124], ["Ga", 0.5, 0.8333, 0.4124], ["Ga", 0.5, 0.3333, 0.4124], ["Ga", 0.6667, 0.6667, 0.4124], ["Ga", 0.8333, 1.0, 0.4124], ["Ga", 0.6667, 0.1667, 0.4124], ["Ga", 0.8333, 0.5, 0.4124], ["Ga", 0.0, 0.8333, 0.4124], ["Ga", 1.0, 0.3333, 0.4124], ["N", 0.0, 0.5, 0.3994], ["N", 0.1667, 0.8333, 0.3994], ["N", 0.0, 0.0, 0.3994], ["N", 0.1667, 0.3333, 0.3994], ["N", 0.3333, 0.6667, 0.3994], ["N", 0.3333, 0.1667, 0.3994], ["N", 0.5, 0.5, 0.3994], ["N", 0.6667, 0.8333, 0.3994], ["N", 0.5, 0.0, 0.3994], ["N", 0.6667, 0.3333, 0.3994], ["N", 0.8333, 0.6667, 0.3994], ["N", 0.8333, 0.1667, 0.3994], ["Ga", 0.0, 0.5, 0.3596], ["Ga", 0.1667, 0.8333, 0.3596], ["Ga", 0.0, 0.0, 0.3596], ["Ga", 0.1667, 0.3333, 0.3596], ["Ga", 0.3333, 0.6667, 0.3596], ["Ga", 0.3333, 0.1667, 0.3596], ["Ga", 0.5, 0.5, 0.3596], ["Ga", 0.6667, 0.8333, 0.3596], ["Ga", 0.5, 0.0, 0.3596], ["Ga", 0.6667, 0.3333, 0.3596], ["Ga", 0.8333, 0.6667, 0.3596], ["Ga", 0.8333, 0.1667, 0.3596], ["N", 0.1667, 0.6667, 0.3466], ["N", 0.3333, 1.0, 0.3466], ["N", 0.1667, 0.1667, 0.3466], ["N", 0.3333, 0.5, 0.3466], ["N", 0.5, 0.8333, 0.3466], ["N", 0.5, 0.3333, 0.3466], ["N", 0.6667, 0.6667, 0.3466], ["N", 0.8333, 1.0, 0.3466], ["N", 0.6667, 0.1667, 0.3466], ["N", 0.8333, 0.5, 0.3466], ["N", 0.0, 0.8333, 0.3466], ["N", 1.0, 0.3333, 0.3466], ["H", 0.3333, 1.0, 0.3258], ["H", 0.1667, 0.1667, 0.3258], ["H", 0.3333, 0.5, 0.3258], ["H", 0.5, 0.8333, 0.3258], ["H", 0.6667, 0.6667, 0.3258], ["H", 0.6667, 0.1667, 0.3258], ["H", 0.8333, 0.5, 0.3258], ["H", 0.0, 0.8333, 0.3258], ["H", 1.0, 0.3333, 0.3258], ["Ga", 0.0008, 0.4964, 0.9997], ["Ga", 0.1646, 0.8259, 0.9961], ["Ga", 0.0041, 0.9984, 0.9982], ["Ga", 0.1711, 0.333, 0.9984], ["Ga", 0.332, 0.6638, 0.9991], ["Ga", 0.3342, 0.1638, 0.0074], ["Ga", 0.4985, 0.5001, 0.9999], ["Ga", 0.6687, 0.8357, 0.001], ["Ga", 0.4985, 0.9936, 0.9988], ["Ga", 0.6636, 0.3276, 0.0], ["Ga", 0.8318, 0.6646, 0.0082], ["Ga", 0.8385, 0.1646, 0.9971], ["N", 0.1657, 0.6647, 0.0124], ["N", 0.3297, 0.9934, 0.012], ["N", 0.167, 0.1647, 0.0131], ["N", 0.3329, 0.4982, 0.013], ["N", 0.4989, 0.8304, 0.0133], ["N", 0.5, 0.3336, 0.0136], ["N", 0.6654, 0.6656, 0.0141], ["N", 0.8397, 0.0011, 0.0123], ["N", 0.6686, 0.1621, 0.0117], ["N", 0.831, 0.4956, 0.0129], ["N", 0.0024, 0.8313, 0.0123], ["N", 0.0019, 0.3298, 0.0121], ["Ga", 0.167, 0.6665, 0.0522], ["Ga", 0.333, 0.9967, 0.0531], ["Ga", 0.1649, 0.1671, 0.0534], ["Ga", 0.3326, 0.5, 0.0526], ["Ga", 0.4993, 0.8326, 0.0528], ["Ga", 0.5017, 0.3353, 0.0538], ["Ga", 0.6646, 0.6669, 0.0541], ["Ga", 0.8344, 0.0011, 0.0523], ["Ga", 0.6675, 0.1651, 0.052], ["Ga", 0.8336, 0.4975, 0.0537], ["Ga", 0.0032, 0.8358, 0.0531], ["Ga", 1.0, 0.3321, 0.0521], ["N", 0.0, 0.5, 0.0659], ["N", 0.1667, 0.8333, 0.0659], ["N", 0.0, 0.0, 0.0659], ["N", 0.1667, 0.3333, 0.0659], ["N", 0.3333, 0.6667, 0.0659], ["N", 0.3333, 0.1667, 0.0659], ["N", 0.5, 0.5, 0.0659], ["N", 0.6667, 0.8333, 0.0659], ["N", 0.5, 0.0, 0.0659], ["N", 0.6667, 0.3333, 0.0659], ["N", 0.8333, 0.6667, 0.0659], ["N", 0.8333, 0.1667, 0.0659], ["Ga", 0.0, 0.5, 0.1057], ["Ga", 0.1667, 0.8333, 0.1057], ["Ga", 0.0, 0.0, 0.1057], ["Ga", 0.1667, 0.3333, 0.1057], ["Ga", 0.3333, 0.6667, 0.1057], ["Ga", 0.3333, 0.1667, 0.1057], ["Ga", 0.5, 0.5, 0.1057], ["Ga", 0.6667, 0.8333, 0.1057], ["Ga", 0.5, 0.0, 0.1057], ["Ga", 0.6667, 0.3333, 0.1057], ["Ga", 0.8333, 0.6667, 0.1057], ["Ga", 0.8333, 0.1667, 0.1057], ["N", 0.1667, 0.6667, 0.1187], ["N", 0.3333, 1.0, 0.1187], ["N", 0.1667, 0.1667, 0.1187], ["N", 0.3333, 0.5, 0.1187], ["N", 0.5, 0.8333, 0.1187], ["N", 0.5, 0.3333, 0.1187], ["N", 0.6667, 0.6667, 0.1187], ["N", 0.8333, 1.0, 0.1187], ["N", 0.6667, 0.1667, 0.1187], ["N", 0.8333, 0.5, 0.1187], ["N", 0.0, 0.8333, 0.1187], ["N", 1.0, 0.3333, 0.1187], ["Ga", 0.1667, 0.6667, 0.1586], ["Ga", 0.3333, 1.0, 0.1586], ["Ga", 0.1667, 0.1667, 0.1586], ["Ga", 0.3333, 0.5, 0.1586], ["Ga", 0.5, 0.8333, 0.1586], ["Ga", 0.5, 0.3333, 0.1586], ["Ga", 0.6667, 0.6667, 0.1586], ["Ga", 0.8333, 1.0, 0.1586], ["Ga", 0.6667, 0.1667, 0.1586], ["Ga", 0.8333, 0.5, 0.1586], ["Ga", 0.0, 0.8333, 0.1586], ["Ga", 1.0, 0.3333, 0.1586], ["N", 0.0, 0.5, 0.1716], ["N", 0.1667, 0.8333, 0.1716], ["N", 0.0, 0.0, 0.1716], ["N", 0.1667, 0.3333, 0.1716], ["N", 0.3333, 0.6667, 0.1716], ["N", 0.3333, 0.1667, 0.1716], ["N", 0.5, 0.5, 0.1716], ["N", 0.6667, 0.8333, 0.1716], ["N", 0.5, 0.0, 0.1716], ["N", 0.6667, 0.3333, 0.1716], ["N", 0.8333, 0.6667, 0.1716], ["N", 0.8333, 0.1667, 0.1716], ["Ga", 0.0, 0.5, 0.2114], ["Ga", 0.1667, 0.8333, 0.2114], ["Ga", 0.0, 0.0, 0.2114], ["Ga", 0.1667, 0.3333, 0.2114], ["Ga", 0.3333, 0.6667, 0.2114], ["Ga", 0.3333, 0.1667, 0.2114], ["Ga", 0.5, 0.5, 0.2114], ["Ga", 0.6667, 0.8333, 0.2114], ["Ga", 0.5, 0.0, 0.2114], ["Ga", 0.6667, 0.3333, 0.2114], ["Ga", 0.8333, 0.6667, 0.2114], ["Ga", 0.8333, 0.1667, 0.2114], ["N", 0.1667, 0.6667, 0.2245], ["N", 0.3333, 1.0, 0.2245], ["N", 0.1667, 0.1667, 0.2245], ["N", 0.3333, 0.5, 0.2245], ["N", 0.5, 0.8333, 0.2245], ["N", 0.5, 0.3333, 0.2245], ["N", 0.6667, 0.6667, 0.2245], ["N", 0.8333, 1.0, 0.2245], ["N", 0.6667, 0.1667, 0.2245], ["N", 0.8333, 0.5, 0.2245], ["N", 0.0, 0.8333, 0.2245], ["N", 1.0, 0.3333, 0.2245], ["H", 0.3333, 1.0, 0.2452], ["H", 0.1667, 0.1667, 0.2452], ["H", 0.3333, 0.5, 0.2452], ["H", 0.5, 0.8333, 0.2452], ["H", 0.6667, 0.6667, 0.2452], ["H", 0.6667, 0.1667, 0.2452], ["H", 0.8333, 0.5, 0.2452], ["H", 0.0, 0.8333, 0.2452], ["H", 1.0, 0.3333, 0.2452], ["O", 0.0088, 0.0009, 0.8248], ["La", 0.1976, 0.1953, 0.6349], ["O", 0.235, 0.7059, 0.7948], ["La", 0.6543, 0.1533, 0.9365], ["O", 0.3441, 0.6427, 0.6097], ["O", 0.6628, 0.2319, 0.8405], ["O", 0.6313, 0.4325, 0.7932], ["La", 0.1166, 0.5373, 0.629], ["O", 0.3613, 0.3948, 0.657], ["Mg", 0.1786, 0.1637, 0.9405], ["O", 0.9527, 0.1572, 0.7773], ["O", 0.1516, 0.9949, 0.872], ["O", 0.1701, 0.9969, 0.6569], ["O", 0.9871, 0.0035, 0.6112], ["La", 0.7267, 0.9904, 0.6389], ["O", 0.0429, 0.8919, 0.725], ["O", 0.3389, 0.6637, 0.9618], ["O", 0.5514, 0.679, 0.7941], ["La", 0.1523, 0.5287, 0.8516], ["Mg", 0.8432, 0.5603, 0.8107], ["O", 0.6738, 0.8359, 0.9642], ["O", 0.5158, 0.7461, 0.9109], ["O", 0.9844, 0.5989, 0.8431], ["La", 0.4775, 0.6345, 0.6459], ["O", 0.2355, 0.5921, 0.6672], ["O", 0.5239, 0.614, 0.7052], ["La", 0.4805, 0.4897, 0.8242], ["O", 0.663, 0.8032, 0.6113], ["Mg", 0.1388, 0.8958, 0.6912], ["La", 0.8419, 0.9365, 0.9328], ["O", 0.3302, 0.396, 0.7784], ["O", 0.9062, 0.4321, 0.7898], ["O", 0.3196, 0.9074, 0.6928], ["O", 0.031, 0.9992, 0.9613], ["O", 0.7829, 0.2469, 0.721], ["O", 0.8307, 0.3325, 0.593], ["La", 0.3638, 0.9711, 0.6407], ["La", 0.5216, 0.5569, 0.7539], ["La", 0.7776, 0.0608, 0.7459], ["O", 0.5401, 0.2071, 0.6653], ["O", 0.5554, 0.0249, 0.6094], ["La", 0.6462, 0.6779, 0.881], ["O", 0.3696, 0.6406, 0.7519], ["La", 0.0473, 0.3669, 0.9325], ["O", 0.4294, 0.6509, 0.8524], ["O", 0.681, 0.9599, 0.821], ["O", 0.3544, 0.2414, 0.831], ["La", 0.1304, 0.8637, 0.8318], ["La", 0.5456, 0.9104, 0.8613], ["O", 0.1202, 0.6033, 0.9076], ["La", 0.0056, 0.0977, 0.8681], ["La", 0.8488, 0.2211, 0.8146], ["O", 0.9812, 0.4824, 0.9628], ["La", 0.4699, 0.8288, 0.7837], ["O", 0.8457, 0.1599, 0.9585], ["O", 0.1491, 0.7997, 0.9589], ["O", 0.1592, 0.7942, 0.6126], ["O", 0.5139, 0.5203, 0.9631], ["La", 0.6992, 0.3824, 0.6331], ["O", 0.5711, 0.4219, 0.8807], ["O", 0.131, 0.3411, 0.6084], ["La", 0.3621, 0.7214, 0.7073], ["O", 0.8197, 0.8858, 0.6661], ["La", 0.5145, 0.4032, 0.69], ["O", 0.7686, 0.5425, 0.7213], ["La", 0.1128, 0.8068, 0.7594], ["O", 0.779, 0.684, 0.9194], ["O", 0.3547, 0.2069, 0.9221], ["O", 0.129, 0.3749, 0.818], ["Mg", 0.5113, 0.68, 0.9481], ["O", 0.5092, 0.2729, 0.7306], ["La", 0.5653, 0.4125, 0.9302], ["O", 0.4805, 0.9826, 0.9616], ["O", 0.6598, 0.1404, 0.7788], ["O", 0.1121, 0.6141, 0.7325], ["O", 0.4977, 0.0234, 0.8988], ["O", 0.8149, 0.6008, 0.6064], ["La", 0.9316, 0.7951, 0.637], ["O", 0.1803, 0.3192, 0.9614], ["La", 0.7895, 0.4143, 0.8694], ["La", 0.3842, 0.1457, 0.8778], ["O", 0.6747, 0.5421, 0.6586], ["O", 0.7437, 0.8298, 0.7516], ["O", 0.526, 0.9253, 0.7368], ["O", 0.7861, 0.3833, 0.9146], ["O", 0.9512, 0.7432, 0.7928], ["La", 0.9597, 0.633, 0.9332], ["O", 0.9787, 0.7182, 0.6787], ["O", 0.0394, 0.1587, 0.9137], ["O", 0.2463, 0.0049, 0.7894], ["O", 0.7889, 0.9297, 0.8816], ["O", 0.3578, 0.1629, 0.6102], ["La", 0.4854, 0.1586, 0.8075], ["O", 0.3826, 0.9631, 0.8401], ["O", 0.957, 0.3186, 0.8643], ["O", 0.7277, 0.6449, 0.8358], ["La", 0.729, 0.3727, 0.7559], ["La", 0.9446, 0.5141, 0.6971], ["La", 0.526, 0.1008, 0.7084], ["O", 0.5289, 0.8655, 0.6619], ["La", 0.1516, 0.4934, 0.774], ["O", 0.8999, 0.4226, 0.6532], ["La", 0.7949, 0.8327, 0.803], ["La", 0.168, 0.1803, 0.7946], ["O", 0.6358, 0.3138, 0.9635], ["La", 0.8076, 0.7644, 0.7073], ["La", 0.3337, 0.8083, 0.9292]]}, "structure_after_r2scan": {"lattice_angstrom": [[9.567, 5.524, 0.0], [-9.567, 5.524, 0.0], [0.0, 0.0, 49.137]], "sites_fractional": [["Ga", 0.9823, 0.4835, 0.5674], ["Ga", 0.1624, 0.8277, 0.5757], ["Ga", 0.9995, 0.0066, 0.5741], ["Ga", 0.1637, 0.3365, 0.5722], ["Ga", 0.3361, 0.6672, 0.5721], ["Ga", 0.3368, 0.1632, 0.5731], ["Ga", 0.503, 0.5005, 0.5644], ["Ga", 0.6651, 0.8354, 0.574], ["Ga", 0.5047, 0.0024, 0.5735], ["Ga", 0.684, 0.3339, 0.5669], ["Ga", 0.8318, 0.6631, 0.572], ["Ga", 0.8321, 0.1823, 0.5688], ["N", 0.1596, 0.658, 0.5602], ["N", 0.3315, 0.9937, 0.56], ["N", 0.1714, 0.1706, 0.5596], ["N", 0.3347, 0.499, 0.5579], ["N", 0.5003, 0.8343, 0.5588], ["N", 0.508, 0.3332, 0.5592], ["N", 0.6683, 0.6711, 0.5583], ["N", 0.8313, 0.0071, 0.5601], ["N", 0.6603, 0.1608, 0.555], ["N", 0.8335, 0.5069, 0.5543], ["N", 0.9991, 0.8361, 0.5603], ["N", 0.0036, 0.332, 0.555], ["Ga", 0.166, 0.6667, 0.5194], ["Ga", 0.3331, 0.9981, 0.5198], ["Ga", 0.1668, 0.1669, 0.5196], ["Ga", 0.3312, 0.4998, 0.5179], ["Ga", 0.5008, 0.8344, 0.5192], ["Ga", 0.5002, 0.3311, 0.5179], ["Ga", 0.6693, 0.6698, 0.5181], ["Ga", 0.8333, 0.0008, 0.5195], ["Ga", 0.6651, 0.1642, 0.5166], ["Ga", 0.8338, 0.5019, 0.5161], ["Ga", 0.001, 0.8344, 0.5199], ["Ga", 0.0008, 0.3328, 0.5166], ["N", 0.0, 0.5, 0.5051], ["N", 0.1667, 0.8333, 0.5051], ["N", 0.0, 0.0, 0.5051], ["N", 0.1667, 0.3333, 0.5051], ["N", 0.3333, 0.6667, 0.5051], ["N", 0.3333, 0.1667, 0.5051], ["N", 0.5, 0.5, 0.5051], ["N", 0.6667, 0.8333, 0.5051], ["N", 0.5, 0.0, 0.5051], ["N", 0.6667, 0.3333, 0.5051], ["N", 0.8333, 0.6667, 0.5051], ["N", 0.8333, 0.1667, 0.5051], ["Ga", 0.0, 0.5, 0.4653], ["Ga", 0.1667, 0.8333, 0.4653], ["Ga", 0.0, 0.0, 0.4653], ["Ga", 0.1667, 0.3333, 0.4653], ["Ga", 0.3333, 0.6667, 0.4653], ["Ga", 0.3333, 0.1667, 0.4653], ["Ga", 0.5, 0.5, 0.4653], ["Ga", 0.6667, 0.8333, 0.4653], ["Ga", 0.5, 0.0, 0.4653], ["Ga", 0.6667, 0.3333, 0.4653], ["Ga", 0.8333, 0.6667, 0.4653], ["Ga", 0.8333, 0.1667, 0.4653], ["N", 0.1667, 0.6667, 0.4523], ["N", 0.3333, 1.0, 0.4523], ["N", 0.1667, 0.1667, 0.4523], ["N", 0.3333, 0.5, 0.4523], ["N", 0.5, 0.8333, 0.4523], ["N", 0.5, 0.3333, 0.4523], ["N", 0.6667, 0.6667, 0.4523], ["N", 0.8333, 1.0, 0.4523], ["N", 0.6667, 0.1667, 0.4523], ["N", 0.8333, 0.5, 0.4523], ["N", 0.0, 0.8333, 0.4523], ["N", 1.0, 0.3333, 0.4523], ["Ga", 0.1667, 0.6667, 0.4124], ["Ga", 0.3333, 1.0, 0.4124], ["Ga", 0.1667, 0.1667, 0.4124], ["Ga", 0.3333, 0.5, 0.4124], ["Ga", 0.5, 0.8333, 0.4124], ["Ga", 0.5, 0.3333, 0.4124], ["Ga", 0.6667, 0.6667, 0.4124], ["Ga", 0.8333, 1.0, 0.4124], ["Ga", 0.6667, 0.1667, 0.4124], ["Ga", 0.8333, 0.5, 0.4124], ["Ga", 0.0, 0.8333, 0.4124], ["Ga", 1.0, 0.3333, 0.4124], ["N", 0.0, 0.5, 0.3994], ["N", 0.1667, 0.8333, 0.3994], ["N", 0.0, 0.0, 0.3994], ["N", 0.1667, 0.3333, 0.3994], ["N", 0.3333, 0.6667, 0.3994], ["N", 0.3333, 0.1667, 0.3994], ["N", 0.5, 0.5, 0.3994], ["N", 0.6667, 0.8333, 0.3994], ["N", 0.5, 0.0, 0.3994], ["N", 0.6667, 0.3333, 0.3994], ["N", 0.8333, 0.6667, 0.3994], ["N", 0.8333, 0.1667, 0.3994], ["Ga", 0.0, 0.5, 0.3596], ["Ga", 0.1667, 0.8333, 0.3596], ["Ga", 0.0, 0.0, 0.3596], ["Ga", 0.1667, 0.3333, 0.3596], ["Ga", 0.3333, 0.6667, 0.3596], ["Ga", 0.3333, 0.1667, 0.3596], ["Ga", 0.5, 0.5, 0.3596], ["Ga", 0.6667, 0.8333, 0.3596], ["Ga", 0.5, 0.0, 0.3596], ["Ga", 0.6667, 0.3333, 0.3596], ["Ga", 0.8333, 0.6667, 0.3596], ["Ga", 0.8333, 0.1667, 0.3596], ["N", 0.1667, 0.6667, 0.3466], ["N", 0.3333, 1.0, 0.3466], ["N", 0.1667, 0.1667, 0.3466], ["N", 0.3333, 0.5, 0.3466], ["N", 0.5, 0.8333, 0.3466], ["N", 0.5, 0.3333, 0.3466], ["N", 0.6667, 0.6667, 0.3466], ["N", 0.8333, 1.0, 0.3466], ["N", 0.6667, 0.1667, 0.3466], ["N", 0.8333, 0.5, 0.3466], ["N", 0.0, 0.8333, 0.3466], ["N", 1.0, 0.3333, 0.3466], ["H", 0.3333, 1.0, 0.3258], ["H", 0.1667, 0.1667, 0.3258], ["H", 0.3333, 0.5, 0.3258], ["H", 0.5, 0.8333, 0.3258], ["H", 0.6667, 0.6667, 0.3258], ["H", 0.6667, 0.1667, 0.3258], ["H", 0.8333, 0.5, 0.3258], ["H", 0.0, 0.8333, 0.3258], ["H", 1.0, 0.3333, 0.3258], ["Ga", 0.9991, 0.5006, 0.9996], ["Ga", 0.1661, 0.83, 0.996], ["Ga", 0.0042, 0.0027, 0.9973], ["Ga", 0.1719, 0.3365, 0.9991], ["Ga", 0.331, 0.6662, 0.9989], ["Ga", 0.3349, 0.1669, 0.0064], ["Ga", 0.4991, 0.5035, 0.9999], ["Ga", 0.6706, 0.8397, 0.0011], ["Ga", 0.501, 0.998, 0.9981], ["Ga", 0.6626, 0.3311, 0.9993], ["Ga", 0.8317, 0.6676, 0.0078], ["Ga", 0.8377, 0.1687, 0.9967], ["N", 0.1654, 0.6677, 0.0126], ["N", 0.3318, 0.9972, 0.012], ["N", 0.1675, 0.1668, 0.0131], ["N", 0.334, 0.5021, 0.0135], ["N", 0.4993, 0.8334, 0.0131], ["N", 0.4996, 0.3365, 0.0137], ["N", 0.6661, 0.669, 0.0144], ["N", 0.841, 0.0059, 0.0125], ["N", 0.6689, 0.1666, 0.0118], ["N", 0.8296, 0.4981, 0.0133], ["N", 0.0025, 0.8351, 0.012], ["N", 0.002, 0.3342, 0.012], ["Ga", 0.167, 0.6669, 0.052], ["Ga", 0.3334, 0.9974, 0.0526], ["Ga", 0.1651, 0.1671, 0.0531], ["Ga", 0.3328, 0.5006, 0.0525], ["Ga", 0.4991, 0.833, 0.0524], ["Ga", 0.5014, 0.3354, 0.0534], ["Ga", 0.6647, 0.6672, 0.0539], ["Ga", 0.8349, 0.002, 0.052], ["Ga", 0.6675, 0.1657, 0.0517], ["Ga", 0.8332, 0.4977, 0.0534], ["Ga", 0.0032, 0.8364, 0.0527], ["Ga", 0.9998, 0.3326, 0.0518], ["N", 0.0, 0.5, 0.0659], ["N", 0.1667, 0.8333, 0.0659], ["N", 0.0, 0.0, 0.0659], ["N", 0.1667, 0.3333, 0.0659], ["N", 0.3333, 0.6667, 0.0659], ["N", 0.3333, 0.1667, 0.0659], ["N", 0.5, 0.5, 0.0659], ["N", 0.6667, 0.8333, 0.0659], ["N", 0.5, 0.0, 0.0659], ["N", 0.6667, 0.3333, 0.0659], ["N", 0.8333, 0.6667, 0.0659], ["N", 0.8333, 0.1667, 0.0659], ["Ga", 0.0, 0.5, 0.1057], ["Ga", 0.1667, 0.8333, 0.1057], ["Ga", 0.0, 0.0, 0.1057], ["Ga", 0.1667, 0.3333, 0.1057], ["Ga", 0.3333, 0.6667, 0.1057], ["Ga", 0.3333, 0.1667, 0.1057], ["Ga", 0.5, 0.5, 0.1057], ["Ga", 0.6667, 0.8333, 0.1057], ["Ga", 0.5, 0.0, 0.1057], ["Ga", 0.6667, 0.3333, 0.1057], ["Ga", 0.8333, 0.6667, 0.1057], ["Ga", 0.8333, 0.1667, 0.1057], ["N", 0.1667, 0.6667, 0.1187], ["N", 0.3333, 1.0, 0.1187], ["N", 0.1667, 0.1667, 0.1187], ["N", 0.3333, 0.5, 0.1187], ["N", 0.5, 0.8333, 0.1187], ["N", 0.5, 0.3333, 0.1187], ["N", 0.6667, 0.6667, 0.1187], ["N", 0.8333, 1.0, 0.1187], ["N", 0.6667, 0.1667, 0.1187], ["N", 0.8333, 0.5, 0.1187], ["N", 0.0, 0.8333, 0.1187], ["N", 1.0, 0.3333, 0.1187], ["Ga", 0.1667, 0.6667, 0.1586], ["Ga", 0.3333, 1.0, 0.1586], ["Ga", 0.1667, 0.1667, 0.1586], ["Ga", 0.3333, 0.5, 0.1586], ["Ga", 0.5, 0.8333, 0.1586], ["Ga", 0.5, 0.3333, 0.1586], ["Ga", 0.6667, 0.6667, 0.1586], ["Ga", 0.8333, 1.0, 0.1586], ["Ga", 0.6667, 0.1667, 0.1586], ["Ga", 0.8333, 0.5, 0.1586], ["Ga", 0.0, 0.8333, 0.1586], ["Ga", 1.0, 0.3333, 0.1586], ["N", 0.0, 0.5, 0.1716], ["N", 0.1667, 0.8333, 0.1716], ["N", 0.0, 0.0, 0.1716], ["N", 0.1667, 0.3333, 0.1716], ["N", 0.3333, 0.6667, 0.1716], ["N", 0.3333, 0.1667, 0.1716], ["N", 0.5, 0.5, 0.1716], ["N", 0.6667, 0.8333, 0.1716], ["N", 0.5, 0.0, 0.1716], ["N", 0.6667, 0.3333, 0.1716], ["N", 0.8333, 0.6667, 0.1716], ["N", 0.8333, 0.1667, 0.1716], ["Ga", 0.0, 0.5, 0.2114], ["Ga", 0.1667, 0.8333, 0.2114], ["Ga", 0.0, 0.0, 0.2114], ["Ga", 0.1667, 0.3333, 0.2114], ["Ga", 0.3333, 0.6667, 0.2114], ["Ga", 0.3333, 0.1667, 0.2114], ["Ga", 0.5, 0.5, 0.2114], ["Ga", 0.6667, 0.8333, 0.2114], ["Ga", 0.5, 0.0, 0.2114], ["Ga", 0.6667, 0.3333, 0.2114], ["Ga", 0.8333, 0.6667, 0.2114], ["Ga", 0.8333, 0.1667, 0.2114], ["N", 0.1667, 0.6667, 0.2245], ["N", 0.3333, 1.0, 0.2245], ["N", 0.1667, 0.1667, 0.2245], ["N", 0.3333, 0.5, 0.2245], ["N", 0.5, 0.8333, 0.2245], ["N", 0.5, 0.3333, 0.2245], ["N", 0.6667, 0.6667, 0.2245], ["N", 0.8333, 1.0, 0.2245], ["N", 0.6667, 0.1667, 0.2245], ["N", 0.8333, 0.5, 0.2245], ["N", 0.0, 0.8333, 0.2245], ["N", 1.0, 0.3333, 0.2245], ["H", 0.3333, 1.0, 0.2452], ["H", 0.1667, 0.1667, 0.2452], ["H", 0.3333, 0.5, 0.2452], ["H", 0.5, 0.8333, 0.2452], ["H", 0.6667, 0.6667, 0.2452], ["H", 0.6667, 0.1667, 0.2452], ["H", 0.8333, 0.5, 0.2452], ["H", 0.0, 0.8333, 0.2452], ["H", 1.0, 0.3333, 0.2452], ["O", 0.9837, 0.043, 0.8228], ["La", 0.2103, 0.2211, 0.6345], ["O", 0.224, 0.7074, 0.7972], ["La", 0.6578, 0.1733, 0.935], ["O", 0.3463, 0.6612, 0.6086], ["O", 0.641, 0.232, 0.8427], ["O", 0.6206, 0.4548, 0.7947], ["La", 0.1212, 0.5597, 0.6295], ["O", 0.3972, 0.4302, 0.6515], ["Mg", 0.1777, 0.1791, 0.939], ["O", 0.9623, 0.2298, 0.7736], ["O", 0.1449, 0.0404, 0.8703], ["O", 0.1753, 0.0271, 0.6575], ["O", 0.9962, 0.0223, 0.6109], ["La", 0.7364, 0.0185, 0.6386], ["O", 0.051, 0.931, 0.7265], ["O", 0.3326, 0.663, 0.9619], ["O", 0.5366, 0.6852, 0.7903], ["La", 0.1618, 0.5796, 0.8414], ["Mg", 0.8356, 0.5994, 0.8137], ["O", 0.6798, 0.8424, 0.9647], ["O", 0.511, 0.7541, 0.9129], ["O", 0.9779, 0.6464, 0.8455], ["La", 0.481, 0.6679, 0.6448], ["O", 0.2616, 0.6331, 0.6646], ["O", 0.5315, 0.654, 0.6999], ["La", 0.4728, 0.515, 0.8245], ["O", 0.6686, 0.8247, 0.6111], ["Mg", 0.142, 0.9311, 0.6922], ["La", 0.8403, 0.9599, 0.9318], ["O", 0.2927, 0.3996, 0.7675], ["O", 0.9013, 0.4651, 0.7973], ["O", 0.3211, 0.9396, 0.6938], ["O", 0.0307, 0.0126, 0.9604], ["O", 0.7614, 0.2909, 0.7199], ["O", 0.8315, 0.3375, 0.5933], ["La", 0.3718, 0.9962, 0.643], ["La", 0.4976, 0.5565, 0.7507], ["La", 0.772, 0.1103, 0.7452], ["O", 0.5338, 0.2223, 0.6658], ["O", 0.5594, 0.0456, 0.6092], ["La", 0.6448, 0.7108, 0.8801], ["O", 0.354, 0.6649, 0.7476], ["La", 0.0717, 0.4037, 0.9342], ["O", 0.4288, 0.6948, 0.8504], ["O", 0.6551, 0.9821, 0.8143], ["O", 0.35, 0.2678, 0.8283], ["La", 0.1164, 0.9002, 0.8324], ["La", 0.5412, 0.9523, 0.8578], ["O", 0.1232, 0.6248, 0.911], ["La", 0.9986, 0.1417, 0.867], ["La", 0.8408, 0.246, 0.8135], ["O", 0.9731, 0.4945, 0.9631], ["La", 0.4553, 0.8386, 0.7817], ["O", 0.8419, 0.1692, 0.9588], ["O", 0.1541, 0.8137, 0.9592], ["O", 0.1555, 0.8044, 0.6129], ["O", 0.5196, 0.5313, 0.9636], ["La", 0.706, 0.3829, 0.6337], ["O", 0.5621, 0.4489, 0.8791], ["O", 0.1347, 0.3582, 0.608], ["La", 0.3893, 0.7707, 0.7046], ["O", 0.8178, 0.906, 0.6652], ["La", 0.5333, 0.4449, 0.6891], ["O", 0.7505, 0.5898, 0.7239], ["La", 0.1023, 0.8234, 0.7596], ["O", 0.7872, 0.7165, 0.9176], ["O", 0.356, 0.2309, 0.9212], ["O", 0.1624, 0.4099, 0.8169], ["Mg", 0.5127, 0.6901, 0.9493], ["O", 0.5029, 0.3291, 0.7325], ["La", 0.5667, 0.4307, 0.9281], ["O", 0.4911, 0.9933, 0.9613], ["O", 0.6663, 0.1992, 0.7768], ["O", 0.0442, 0.6016, 0.7374], ["O", 0.4929, 0.0426, 0.8993], ["O", 0.8108, 0.6099, 0.6074], ["La", 0.9359, 0.8141, 0.6378], ["O", 0.1866, 0.3304, 0.9624], ["La", 0.7922, 0.4347, 0.8676], ["La", 0.3826, 0.1739, 0.8758], ["O", 0.7281, 0.5424, 0.6644], ["O", 0.7484, 0.8884, 0.7509], ["O", 0.5186, 0.9644, 0.7376], ["O", 0.7778, 0.4092, 0.9136], ["O", 0.9382, 0.7709, 0.7921], ["La", 0.9599, 0.6552, 0.9327], ["O", 0.987, 0.7559, 0.6799], ["O", 0.0406, 0.1914, 0.9136], ["O", 0.2394, 0.024, 0.7892], ["O", 0.7791, 0.9689, 0.8819], ["O", 0.3597, 0.1752, 0.6098], ["La", 0.48, 0.1846, 0.8058], ["O", 0.3597, 0.9848, 0.8417], ["O", 0.9488, 0.3478, 0.8588], ["O", 0.7183, 0.6794, 0.835], ["La", 0.7489, 0.4297, 0.7582], ["La", 0.9118, 0.5351, 0.6956], ["La", 0.5092, 0.144, 0.7127], ["O", 0.5373, 0.9053, 0.6622], ["La", 0.1358, 0.5001, 0.7697], ["O", 0.9097, 0.4255, 0.6535], ["La", 0.7795, 0.8578, 0.8003], ["La", 0.1607, 0.2053, 0.7924], ["O", 0.6274, 0.3206, 0.9633], ["La", 0.8118, 0.8112, 0.7097], ["La", 0.3404, 0.8222, 0.9284]]}, "definitions": "The barrier for holes is the channel's valence edge less the insulator's, and that for electrons is the insulator's conduction edge less the channel's. By our own rule, the glass's valence edge passes over one filled level for every 20 anions, which in oxides usually puts it 0.2 to 0.7 eV under the highest, and with nitrogen can put it further. Its conduction edge passes over up to as many empty levels that are spread over fewer than ten atoms.", "run_times": ["r²SCAN and HSE06 on the channel's crystal (4 atoms): 11 s on 16 vCPUs (Intel Xeon).", "melt, quench and vibrations of the glass with PET-MAD, 6 runs (93 atoms): 1,306 to 1,490 s each on 4 vCPUs (AMD EPYC, Intel Xeon).", "r²SCAN relaxation of the glass in the DFT code, 6 runs (93 atoms): 139 to 777 s each on 16 vCPUs (AMD EPYC).", "levels of the glass in the DFT code, once with HSE06 and twice with dielectric-dependent PBE0, 6 runs (93 atoms): 249 to 1,548 s each on 16 vCPUs (AMD EPYC, Intel Xeon).", "melt and quench of the insulator on the channel with PET-MAD, 10 runs (275 atoms): 1,322 to 2,074 s each on 16 vCPUs (AMD EPYC).", "r²SCAN relaxation of the stack in the DFT code, 10 runs (365 atoms): 658 to 1,052 s each on 16 vCPUs (AMD EPYC, Intel Xeon)."]}